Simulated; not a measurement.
{"formula": "Ca2CuGa3", "space_group": "Pmm2", "property": "Bader charges", "method": {"name": "r²SCAN, with Bader's analysis of the density", "program": "our DFT code", "known_error": "In our tests on over 100 crystals, our DFT code's and VASP's mean charges of an element differed by 0.01 e in the median, and by about 0.3 e at most, in perchlorates, where our DFT code's match a calculation with all the electrons."}, "notes": ["A Bader charge is not an oxidation state: in a salt it's usually smaller, and in an alloy it also counts how the atoms share the space.", "Our own script averages the atoms' charges, and gives any maximum of the density on a bond between two like atoms of a non-metal or metalloid to those atoms.", "Electrons between the atoms, as in an electride, count as an atom's unless the density has a maximum there."], "structure": {"cell": {"a": 3.823, "b": 4.318, "c": 7.636}, "sites": [["Ca", "1a", 0, 0, 0], ["Ca", "1b", 0, 0.5, 0.4866], ["Cu", "1c", 0.5, 0, 0.3267], ["Ga", "1c", 0.5, 0, 0.6513], ["Ga", "1d", 0.5, 0.5, 0.1663], ["Ga", "1d", 0.5, 0.5, 0.8285]], "relaxed_in": "r²SCAN", "starting_structure": "a calculated one from the Alexandria database"}, "values": {"mean_charges_e": {"Ca": 1.37, "Cu": -0.67, "Ga": -0.69}, "mean_basin_volumes_Å3": {"Ca": 14.1, "Cu": 21.9, "Ga": 25.3}}, "ground_state": {"method": "r²SCAN", "program": "our DFT code", "energy_above_hull_meV_per_atom": 18, "magnetic_order": "none"}, "notes_on_the_results": {"notes": ["The remaining notes are on the crystal's structure and ground state.", "The crystal lies 18 meV per atom above another structure of this formula, one from Alexandria in space group Cm."]}, "run_times": {"this_property": ["Our DFT code, r²SCAN single point with Bader charges (6 atoms, 700 k-points): 38 s on 4 vCPUs (Intel Xeon)."]}}